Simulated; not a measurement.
{"formula": "SrIn2O4", "space_group": "Pnma", "property": "relaxed structure and ground state", "method": {"name": "revPBE+D3", "program": "dft", "in_general": "The crystal is relaxed with density functional theory in a plane-wave PAW code, using revPBE+D3, with spin. That is revPBE, a GGA functional, with the D3(BJ) correction for dispersion forces. DFT starts from a learned potential's guess (PET-MAD or PET-OMat) where that lies near the starting structure, and from the starting structure too where the guess goes far. A few collinear magnetic orders are tried wherever a moment survives, and the relaxation keeps the starting symmetry unless such an order lowers it. All this is at 0 K, for perfectly ordered crystals, without zero-point energy, spin–orbit coupling or a Hubbard U."}, "values": {"volume_Å3_per_atom": 13.48, "density_g_per_cm3": 6.71, "formation_energy_eV_per_atom": -1.995, "band_gap_eV": 1.99, "least_direct_gap_eV": 2.03, "magnetic_order": "none"}, "structure": {"cell": {"a": 9.881, "b": 3.298, "c": 11.584}, "sites": [["Sr", "4c", 0.2443, 0.25, 0.1527], ["In", "4c", 0.0706, 0.25, 0.3892], ["In", "4c", 0.0808, 0.25, 0.8937], ["O", "4c", 0.0818, 0.25, 0.575], ["O", "4c", 0.2928, 0.25, 0.8317], ["O", "4c", 0.3775, 0.25, 0.5217], ["O", "4c", 0.4776, 0.25, 0.2825]], "relaxed_in": "revPBE+D3", "starting_structure": "a measured one from the Crystallography Open Database", "before_relaxation": {"space_group": "Pnma", "cell": {"a": 9.809, "b": 3.265, "c": 11.449}, "sites": [["Sr", "4c", 0.2447, 0.25, 0.1528], ["In", "4c", 0.0708, 0.25, 0.3889], ["In", "4c", 0.0804, 0.25, 0.8936], ["O", "4c", 0.083, 0.25, 0.571], ["O", "4c", 0.296, 0.25, 0.827], ["O", "4c", 0.379, 0.25, 0.519], ["O", "4c", 0.477, 0.25, 0.278]]}}, "measured": ["Measured at an unlisted temperature: a = 9.809 Å, b = 3.265 Å and c = 11.449 Å (Zeitschrift für anorganische und allgemeine Chemie, 1973; COD 2002261). The relaxed volume is 3.0% larger. In the measured cell, the relaxed fractional coordinates put every atom within 0.07 Å of its measured place."], "notes_on_the_results": {"notes": ["Relaxed SrIn₂O₄: space group Pnma, 28 atoms in the primitive cell, 13.48 Å³ per atom, 6.71 g/cm³", "Neighbours: Sr has 8 O at 2.54 to 2.75 Å. In1 and In2 have 6 O at 2.16 to 2.27 Å [InO₆ octahedron, angles 81 to 105°]. O1, O2 and O3 have 3 In at 2.16 to 2.27 Å and 2 Sr at 2.54 to 2.67 Å. O4 has 3 In (2 at 2.17 and 1 at 2.19 Å) and 2 Sr at 2.74 and 2.75 Å. The shortest Sr–In distance is 3.23 Å, Sr–Sr 3.30 Å and In–In 3.30 Å.", "Formation energy: −1.995 eV per atom, from fcc Sr (space group Fm-3m), fcc In (space group Fm-3m, not its usual form) and O₂ molecules.", "Magnetism: no moments survive from a start with parallel spins.", "Band gap (revPBE+D3): 1.99 eV, indirect, from a point near k = (0, 0.22, 0.5) to Γ. The least direct gap is 2.03 eV, at Γ. Here k is in the reciprocal axes of the conventional cell."]}, "run_times": {"this_calculation": ["revPBE+D3 single point, 2 runs (28 atoms): 20 s (24 k-points, spin-polarised) and 28 s (108 k-points) on 4 vCPUs (AMD EPYC).", "revPBE+D3 relaxation (28 atoms, 24 k-points, 6 steps): 23 s on 4 vCPUs (AMD EPYC).", "revPBE+D3 single point with band energies (28 atoms, 24 k-points, bands at 71 k-points): 17 s on 16 vCPUs (AMD EPYC).", "revPBE+D3 single point with band energies (28 atoms, 24 k-points, bands at 28 k-points): 17 s on 4 vCPUs (AMD EPYC).", "s-dftd3, D3 dispersion energies at several volumes (28 atoms): 1 s on 4 vCPUs (AMD EPYC).", "Together these used 10 vCPU-minutes."]}}